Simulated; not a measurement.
{"formula": "Sr2Pt2Ga", "space_group": "Immm", "property": "electric field gradients and quadrupole couplings", "method": {"name": "r²SCAN", "program": "dft", "known_error": "These runs use's own PAW data, which differ from the ground state's."}, "notes": ["The gradients are for atoms at rest. Vzz is the tensor's principal value of largest size. A coupling is the size of eQVzz/h, for the isotope's tabulated quadrupole moment Q (Stone, IAEA, INDC(NDS)-0833, 2021).", "Spin–orbit coupling is left out, which can move the gradients at and beside Pt. In our tests it moved some heavy elements' by next to nothing, and Bi's in Bi₂Se₃ by over half.", "We haven't compared a gradient at Pt with measurement, so the known error doesn't cover it."], "caution": "Some of these results are doubtful; see the notes after them.", "values": {"sites": {"Sr": {"Vzz_1e21_V_per_m2": -6.46, "asymmetry": 0.49, "isotope": "87Sr", "quadrupole_coupling_size_MHz": 47.6, "highest_NQR_line_MHz": 7.78}, "Pt": {"Vzz_1e21_V_per_m2": -30.2, "asymmetry": 0.81, "Vzz_axis": "along b (towards a neighbouring Pt)"}, "Ga": {"Vzz_1e21_V_per_m2": 8.66, "asymmetry": 0.37, "isotope": "69Ga", "quadrupole_coupling_size_MHz": 35.8, "highest_NQR_line_MHz": 18.3}}}, "structure": {"cell": {"a": 4.296, "b": 5.786, "c": 9.537}, "sites": [["Sr", "4i", 0, 0, 0.3072], ["Pt", "4g", 0, 0.2462, 0], ["Ga", "2b", 0, 0.5, 0.5]], "relaxed_in": "r²SCAN", "starting_structure": "a calculated one from the Alexandria database"}, "ground_state": {"method": "r²SCAN", "program": "dft", "energy_above_hull_meV_per_atom": 32, "magnetic_order": "none"}, "notes_on_the_results": {"notes": ["By Löwdin's projections in the DFT code, Pt's d orbitals hold 9.08 electrons, and dxy + dx²−y² − (dxz + dyz)/2 − dz² is +0.06, with z along the axis of Vzz. These counts move charge from anions to cations, so they compare only between sites with like neighbours, and to about 0.03 electron. A positive imbalance makes Vzz more positive, but uneven p orbitals, which aren't counted, often outweigh it.", "The gradient at Pt is what is left of large parts that cancel.", "At Sr and Ga, a coarser mesh of k-points may change the gradient by up to a quarter, or by 0.04 × 10²¹ V/m² where it is small.", "Where the asymmetry is near 1, Vzz's sign and axis say little.", "The remaining notes are on the crystal's structure and ground state.", "The crystal lies 32 meV per atom above another structure of this formula, one built by analogy with a form of Sr₂Pt₂In, in space group C2/c."]}, "run_times": {"this_property": ["r²SCAN single point with electric field gradients (5 atoms, 3,645 k-points): 66 s on 4 vCPUs (Intel Xeon).", "r²SCAN single point with electric field gradients on a coarser k-mesh as a check (5 atoms, 1,944 k-points): 24 s on 4 vCPUs (Intel Xeon).", "r²SCAN single point (5 atoms, 784 k-points): 38 s on 4 vCPUs (Intel Xeon).", "Together these used 8.5 vCPU-minutes."]}}